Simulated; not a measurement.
{"formula": "Y2SnSe", "space_group": "R-3m", "property": "Mössbauer parameters", "of": {"nucleus": "119Sn"}, "method": {"name": "r²SCAN+rVV10", "program": "dft", "known_error": "In our tests its isomer shifts missed 27 measured ones by 0.12 mm/s on average, and its splittings were typically a quarter off, and too large for tin(II)."}, "notes": ["The parameters are for atoms at rest. Velocities are for the γ ray of 23.87 keV. The splitting has the sign of eQVzz, for the excited level's tabulated quadrupole moment Q of −132 mb (Stone, IAEA, INDC(NDS)-0833, 2021).", "The isomer shift is against CaSnO₃ or SnO₂, from the density at the nucleus by a straight line that is fitted to the measured shifts of 27 sites. How well it ranks similar crystals hasn't been tested.", "Spin–orbit coupling is left out, which can move the gradients at and beside Sn. In our tests it moved some heavy elements' by next to nothing, and Bi's in Bi₂Se₃ by over half."], "structure": {"cell": {"a": 4.226, "c": 20.931}, "sites": [["Y", "6c", 0, 0, 0.2485], ["Sn", "3a", 0, 0, 0], ["Se", "3b", 0, 0, 0.5]], "relaxed_in": "r²SCAN+rVV10", "starting_structure": "a calculated one from the Alexandria database"}, "values": {"sites": {"Sn": {"isomer_shift_mm_per_s": 1.91, "quadrupole_splitting_mm_per_s": 0.23, "Vzz_1e21_V_per_m2": -2.79, "asymmetry": 0, "Vzz_axis": "along c"}}}, "ground_state": {"method": "r²SCAN+rVV10", "program": "dft", "energy_above_hull_meV_per_atom": 35, "magnetic_order": "none"}, "notes_on_the_results": {"notes": ["By Löwdin's projections, Sn's valence shell holds 1.37 s and 3.32 p electrons, of which the p orbital along the axis of Vzz holds 1.16 electrons, and the two across it 1.08 each on average. These counts move charge from anions to cations, so they compare only between sites with like neighbours, and to about 0.03 electron. In our tests an imbalance of under 0.2 electron followed the gradient poorly. In a few test crystals an s electron was worth about +3.6 mm/s of shift, and a p electron −0.4.", "The remaining notes are on the crystal's structure and ground state.", "Another structure of this formula, one from Alexandria in space group I4_1/amd, lies 33 meV per atom below the crystal."]}, "run_times": {"this_property": ["r²SCAN+rVV10 single point with electric field gradients, 2 runs (4 atoms): 10 s (4,000 k-points) and 19 s (10,584 k-points) on 16 vCPUs (Intel Xeon).", "r²SCAN+rVV10 single point (4 atoms, 2,048 k-points): 17 s on 4 vCPUs (AMD EPYC).", "Together these used 8.9 vCPU-minutes."]}}